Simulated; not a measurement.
{"formula": "CrCmO4Cl", "space_group": "C2/m", "property": "refractive index and optical absorption", "method": {"name": "r²SCAN by independent particles, moved to HSE06's gap, without excitons, local fields, phonons or spin–orbit coupling", "program": "dft", "known_error": "We have no test on magnets, and in our tests on 54 other crystals with direct gaps over 1.2 eV, it missed the refractive index measured below the gap by 3% on average."}, "notes": ["In a magnet one shift for all transitions is crude, and those within an ion's own shell, which colour many such crystals, are missing. If p, d or f levels of Cm form a band edge, spin–orbit coupling mixes them, which can brighten a weak or forbidden transition, though not one that parity forbids, and can shrink the spread between polarisations. r²SCAN misplaces the f levels of Cm, so the transitions from or to them are unreliable.", "Spin–orbit coupling, which is left out, narrows the band gap by an estimated 0.11 eV, and may move the onsets by as much.", "The onsets share the error of HSE06's gap. We have no test on such magnets, and in our tests on four magnetic dioxides of actinides HSE06 missed the measured gap by 0.3 eV on average.", "Coordinates of k are in the reciprocal axes of the conventional cell.", "The remaining notes are on the crystal's structure and ground state.", "Nearly all the compounds of Cm from which the hull is built are copies of like elements' compounds, so a missing competing phase is likelier than usual.", "The gap in r²SCAN is typically 20 to 30% too narrow, by our tests.", "With spin–orbit coupling a gap in r²SCAN is usually too narrow, so it needn't be nearer the real one than the gap without.", "r²SCAN can choose the wrong magnetic order, or give one to a crystal that really has none."], "values": {"refractive_index_at_long_wavelengths": 2.15, "electronic_permittivity": 4.61, "refractive_index_at_589_nm": 2.27, "refractive_index_at_589_nm_by_polarisation": {"along b": 2.17, "at 11° from c": 2.29, "at 26° from a": 2.35}, "birefringence_at_long_wavelengths": 0.159, "birefringence_at_589_nm": 0.184, "abbe_number": 10, "onset_of_direct_absorption_at_1_per_μm_eV": 2.93, "onset_above_band_gap_eV": 0.3, "onset_of_direct_absorption_at_10_per_μm_eV": 3.34, "direct_absorption_at_589_nm_per_μm": 0, "efficiency_of_an_ideal_solar_cell_0.5_μm_thick_by_direct_absorption_percent": 4.6}, "structure": {"cell": {"a": 10.086, "b": 7.274, "c": 6.717, "beta": 104.93}, "sites": [["Cr", "4i", 0.1377, 0, 0.2665], ["Cm", "4i", 0.2752, 0, 0.8792], ["Cl", "4i", 0.4821, 0, 0.2397], ["O", "4i", 0.0266, 0, 0.7656], ["O", "4i", 0.2136, 0, 0.5095], ["O", "8j", 0.1858, 0.1792, 0.1461]], "relaxed_in": "r²SCAN", "starting_structure": "a guess, made by putting other elements into another crystal's structure, with its cell estimated from like compounds, by learned potentials and a fit to DFT's volumes"}, "ground_state": {"method": "r²SCAN", "program": "dft", "energy_above_hull_meV_per_atom": 0, "magnetic_order": "antiferromagnetic"}, "notes_on_the_results": {"notes": ["Every transition is moved up by 0.95 eV, which makes the least direct gap 2.93 eV, as in HSE06. The band gap in HSE06 is 2.63 eV, and without phonons nothing is absorbed between the two.", "The transition across r²SCAN's least direct gap, at the zone-boundary point k = (0.5, 0.5, 0), is weak: its Kane energy 2|p|²/m is 0.05 eV, as a mean over polarisations. No transition at that point up to 3.0 eV higher has a mean Kane energy of 1 eV.", "Some polarisation reaches 1 per μm at 2.93 eV, and at 3.04 eV all of them do, a spread of 0.11 eV. The first polarisation lies nearly perpendicular to the bc plane and the last at 16° from c, 71° apart.", "Up to 10 eV, the mean ε₂, smoothed by 0.1 eV, has 5 peaks, of which the lowest in energy and the most prominent are 4.2 at 3.8 eV, 4.8 at 5.6 eV, 5.1 at 8.1 eV and 4.4 at 9.0 eV.", "Sunlight (AM1.5G) offers 4.8 mA/cm² above the band gap of 2.63 eV, of which a film 500 nm thick on a mirror, with no reflection at its front, absorbs 2.2 by direct transitions. With only the radiative loss of a perfect absorber with that gap, a film's efficiency would be 4.6%. With so indirect a gap a real film also absorbs with a phonon's help, as silicon does, and could be far more efficient."]}, "run_times": {"this_property": ["HSE06 single point with band energies (14 atoms, 30 k-points, bands at 6 k-points, spin-polarised): 6.7 min on 16 vCPUs (Intel Xeon).", "r²SCAN single point with independent-particle optics, 2 runs (14 atoms, 180 k-points, spin-polarised): 92 s (1 k-point for the optics, 56 empty bands) and 15 min (83 empty bands, k·p interpolation between the k-points) on 16 vCPUs (Intel Xeon).", "Together these used 6.1 vCPU-hours."]}}